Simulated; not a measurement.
{"formula": "SrY2IrO6", "space_group": "P2_1/c", "property": "band gap and magnetic moments under pressure", "method": {"name": "r²SCAN, from cells of slightly less and more volume with the shape and atoms relaxed, at 0 K", "program": "The DFT code (and the DFT code for the ground state's spin–orbit coupling)", "known_error": "In our tests of r²SCAN on nine mostly stiff crystals without moments, the gap's dE/d ln V was on average 1.0 eV from the measured one and its dE/dP 7 meV per GPa, though a soft crystal's error per GPa can be many times that, and those tests say nothing of a magnet's slopes."}, "notes": ["The slopes leave out spin–orbit coupling, which can change them.", "The remaining notes are on the crystal's structure and ground state.", "The magnetic orders were compared without spin–orbit coupling, which is strong on Ir, and can change which is lowest.", "r²SCAN can choose the wrong magnetic order, or give one to a crystal that really has none."], "caution": "Some of these results are doubtful; see the notes after them.", "structure": {"cell": {"a": 5.515, "b": 5.986, "c": 10, "beta": 123.61}, "sites": [["Y", "4e", 0.213, 0.0373, 0.7203], ["Sr", "2a", 0, 0, 0], ["Ir", "2d", 0.5, 0, 0.5], ["O", "4e", 0.162, 0.1533, 0.4772], ["O", "4e", 0.2251, 0.7359, 0.3835], ["O", "4e", 0.4295, 0.1246, 0.2865]], "relaxed_in": "r²SCAN", "starting_structure": "a guess, made by putting other elements into a known structure and scaling its cell"}, "values": {"gap_slope_with_pressure_meV_per_GPa": -0.1, "gap_slope_with_log_volume_eV": 0.01, "least_direct_gap_slope_with_log_volume_eV": -0.27, "log_moment_slope_with_log_volume": 0.13, "hydrostatic_bulk_modulus_GPa": 113}, "ground_state": {"method": "r²SCAN", "program": "The DFT code, and the DFT code for spin–orbit coupling, in r²SCAN's locally collinear form", "energy_above_hull_meV_per_atom": 155, "band_gap_eV": 0.43, "band_gap_with_spin_orbit_eV": 0.58, "magnetic_order": "antiferromagnetic"}, "notes_on_the_results": {"notes": ["With 2% less and more volume (steps of 0.02 in ln V), and the shape and atoms relaxed, in the same magnetic order, the pressure changes by +2.37 and −2.14 GPa, which is a bulk modulus of 113 GPa. Each 1% of volume changes a by 0.18%, b by 0.14% and c by 0.53%, and the angles too.", "The r²SCAN gap changes by 0 meV when squeezed and by 0 meV when stretched, so dE/d ln V is 0.01 eV and dE/dP is −0.1 meV per GPa.", "The least direct gap changes by +6 meV when squeezed and by −5 meV when stretched, so its dE/d ln V is −0.27 eV and its dE/dP is 2.4 meV per GPa.", "The integral of the spin density's size, which is 0.11 μB per atom, changes by −0.28% when squeezed and by +0.25% when stretched, so d ln m/d ln V is 0.13.", "A slope of under 1 eV in the volume is within the method's error, so even its sign is unsure.", "The remaining notes are on the crystal's structure and ground state.", "The crystal's relaxation moved far from the starting structure.", "Without a U, the gap in r²SCAN of a compound with moments on an open d shell can be several times too narrow.", "Spin–orbit coupling takes the ground state's largest spin moment from 0.48 to 0.11 μB.", "The two runs' gaps are 0.60 eV with the coupling and 0.45 eV without it, and the gap that is given adds that change to the ground state's own. With the coupling, single spins ended up to 24° from their starting order and axis, so its changes include that.", "With spin–orbit coupling, Ir's spin density can point many ways within each atom, and r²SCAN has no unique form for that. The run with it takes the locally collinear form, which follows the spin's direction at each point. The gap and Ir's spin can depend strongly on that choice, and on the code. The projected form, which is the DFT code's default and takes only the spin along one axis, tends to give narrower gaps, and the multicollinear form wider ones. None is known to be the most accurate."]}, "run_times": {"this_property": ["r²SCAN relaxation in a fixed cell, 7 runs (40 atoms, 80 k-points, spin-polarised): from 64 s (4 steps) to 2.1 min (5 steps) on 16 vCPUs (AMD EPYC), summing to 12 min.", "r²SCAN single point with band energies, 3 runs (40 atoms, 80 k-points, bands at 35 k-points, spin-polarised): 51 to 63 s each on 16 vCPUs (AMD EPYC), summing to 2.9 min.", "Together these used 4.1 vCPU-hours."]}}